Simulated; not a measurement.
{"formula": "SrMnO4", "space_group": "P2_1/c", "property": "orbital make-up of the electronic states", "method": {"name": "r²SCAN+U (U = 1.7 eV on Mn), with Löwdin's projections of the states", "program": "our DFT code", "known_error": "In our tests on eleven compounds of Cr to Ni, VASP's U, which acts on other orbitals than our DFT code's, gave the d states 1 to 9 points more of the valence edge, in one made the lowest empty state another band's, and moved the d states' centre up by up to 0.4 eV and the anion's p down by up to 0.6 in the five where those were compared, while another choice of orbitals often changes a share by 10 to 60% of itself."}, "notes": ["Our DFT code projects the states on free atoms' orbitals, made orthogonal by Löwdin's method, and our own script averages over energy, so counts and shares are approximate.", "A shell's centre is the mean energy of the middle 80% of its filled states, over all its element's atoms, and its marks are the means around their 10% and 90% points. Its count includes its share of the bonds, so a formally empty shell has one too.", "What a shell has below the lowest energy that is counted, as in the 2s bands of N, O and F, is left out, so its count can be short.", "Energies are from the valence-band top, and states are counted down to −12 eV. A shell may have gaps between its marks, so its centre is a mean and needn't be a level. Weight in a distant band can pull a mark far out, and the centre too.", "The U lowers the filled states of the shell that it acts on and raises the empty ones, so these figures depend on its size.", "The shares of the highest filled and the lowest empty state are means over any states that are degenerate with them. Those within 0.3 eV can differ, since a flatter band nearby can outweigh that state.", "The rest of the states lies in shells that aren't named, such as most elements' outer s, or in no orbital, as between the atoms. Most metals' empty p shells aren't projected on, so their neighbours' counts and shares take in part of that weight.", "The empty d shell of Sr is projected on for the shares, and not for the counts.", "The d shell of Sr is wide enough to take in part of the neighbours' states, so its weight in the filled states can be too high.", "The remaining notes are on the crystal's structure and ground state.", "In our tests on oxides, the gap in r²SCAN with a U missed measured ones by 0.5 eV on average, and was about as often too wide as too narrow.", "r²SCAN+U can choose the wrong magnetic order, or give one to a crystal that really has none."], "caution": "The crystal's structure or ground state is in some doubt; see the notes after the results.", "structure": {"cell": {"a": 6.722, "b": 7.374, "c": 8.569, "beta": 126.45}, "sites": [["Sr", "4e", 0.1721, 0.1577, 0.2729], ["Mn", "4e", 0.3101, 0.6651, 0.1975], ["O", "4e", 0.1143, 0.664, 0.6195], ["O", "4e", 0.2042, -0.0041, 0.7618], ["O", "4e", 0.3268, 0.6038, 0.0225], ["O", "4e", 0.4085, 0.2187, 0.1215]], "relaxed_in": "r²SCAN+U (U = 1.7 eV on Mn)", "starting_structure": "a guess, made by putting other elements into another crystal's structure, and relaxing or resizing it with learned potentials"}, "values": {"filled_shells": {"Mn 3d": {"electrons_per_atom": 4.8, "centre_eV": -5.23, "lower_mark_eV": -6.1, "upper_mark_eV": -2.6}, "O 2p": {"electrons_per_atom": 4.8, "centre_eV": -3.4, "lower_mark_eV": -5.5, "upper_mark_eV": -1.6}}, "shares_within_0.3_eV_of_the_valence_band_top_percent": {"O 2p": 60, "Mn 3d": 35, "Sr 4d": 2, "the rest": 2}, "shares_within_0.3_eV_of_the_conduction_band_bottom_percent": {"O 2p": 51, "Mn 3d": 44, "Sr 4d": 3, "the rest": 2}, "shares_of_the_highest_filled_state_percent": {"O 2p": 63, "Mn 3d": 34, "Sr 4d": 1, "the rest": 2}, "shares_of_the_lowest_empty_state_percent": {"O 2p": 47, "Mn 3d": 46, "Sr 4d": 4, "the rest": 2}, "other_spins_edge_below_the_valence_band_top_eV": 1.41, "other_spins_edge_above_the_conduction_band_bottom_eV": 1.0, "top_and_bottom_have_opposite_spins": false}, "ground_state": {"method": "r²SCAN+U", "program": "our DFT code", "energy_above_hull_meV_per_atom": 110, "magnetic_order": "ferromagnetic", "kind_of_order_is_decided_in_this_method": false}, "notes_on_the_results": {"notes": ["The remaining notes are on the crystal's structure and ground state.", "The magnetic order is undecided, since the lowest states are too close to rank with confidence.", "The gap depends on the order: in r²SCAN+U and on the same k-points, another state, with opposed spins and no net moment, has a gap that is 0.25 eV wider.", "The electrons with a U may settle in several states, and this is the lowest that a search found in this cell."]}, "run_times": {"this_property": ["Our DFT code, r²SCAN+U single point with density of states, 2 runs (24 atoms, 100 k-points, 576-point k-mesh for the density of states, spin-polarised): 2.1 to 2.2 min each on 16 vCPUs (AMD EPYC).", "Of these, the runs added for the analysis of the shells (methods run: r²SCAN+U) used 36 vCPU-minutes.", "Of these, the runs added for the analysis of the band edges (methods run: r²SCAN+U) used 33 vCPU-minutes.", "A calculation may also rest on runs that weren't added for it."]}}